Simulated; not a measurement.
{"formula": "Tb2Sn2O7", "space_group": "Fd-3m", "property": "Bader charges", "method": {"name": "r²SCAN, with Bader's analysis of the density", "program": "our DFT code", "known_error": "In our tests on ten compounds of lanthanides with 4f in the core, our DFT code's charge on the lanthanide was 0.03 to 0.08 e higher than VASP's, and no other element's differed by more."}, "notes": ["Sites are numbered by element in the order of the structure's list, and are given only where an element's atoms differ by 0.05 e or more.", "A Bader charge is not an oxidation state: in a salt it's usually smaller, and in an alloy it also counts how the atoms share the space.", "Our own script averages the atoms' charges, and gives any maximum of the density on a bond between two like atoms of a non-metal or metalloid to those atoms.", "The values leave out spin–orbit coupling.", "The remaining notes are on the crystal's structure and ground state.", "Tb is calculated as trivalent, with its 4f electrons held in the core, so their moment and levels are left out. Its PAW file is pslibrary's, regenerated with an added f projector that was set by agreement with VASP.", "Tb's filled 4f level can really lie above the anions' bands, and narrow the gap greatly.", "The gap in r²SCAN is usually too narrow, unless a real 4f level lies inside it.", "The ground state's values with spin–orbit coupling are our DFT code's without it, plus the changes that VASP finds in r²SCAN, since our DFT code can't add it with our PAW files that hold 4f electrons in the core."], "structure": {"origin_choice": 2, "cell": {"a": 10.417}, "sites": [["Tb", "16c", 0, 0, 0], ["Sn", "16d", 0.5, 0.5, 0.5], ["O", "8a", 0.125, 0.125, 0.125], ["O", "48f", 0.4128, 0.125, 0.125]], "relaxed_in": "r²SCAN", "starting_structure": "a calculated one from the Materials Project"}, "values": {"mean_charges_e": {"Tb": 2.24, "Sn": 2.58, "O": -1.38}, "charges_of_unlike_sites_e": {"O1": -1.43, "O2": -1.37}, "mean_basin_volumes_Å3": {"Tb": 13.9, "Sn": 10.0, "O": 13.4}}, "ground_state": {"method": "r²SCAN", "program": "our DFT code", "energy_above_hull_meV_per_atom": 0, "magnetic_order_without_4f_moments": "none"}, "run_times": {"this_property": ["Our DFT code, r²SCAN single point with Bader charges (22 atoms, 5×5×5 k-mesh): 24 s on 4 vCPUs (AMD EPYC)."]}}